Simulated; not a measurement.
{"formula": "Ba3As2P4O16", "space_group": "C2/c", "property": "point defect", "of": {"defect": "interstitial O"}, "method": {"name": "r²SCAN supercell at one k-point, searched from several starting structures in PBEsol, corrected for its size, and set against HSE06's band edges", "program": "VASP 6.6.1, with our DFT code for the band edges and the permittivity, and pydefect 0.10.1 for the correction"}, "notes": ["Charges from 0 to −2 were calculated, in a supercell of 100 atoms whose images lie 11.2 Å apart. There, at one mean-value k-point, away from Γ, VASP relaxed nine defect structures with PBEsol, and then, with r²SCAN, the best at each charge that the defect held. A relaxation stops, often at its first step in the second functional, once it is predicted to gain under 4 meV more in the first or 8 meV in the second, and that gain is counted. One that runs out of steps may have up to 50 meV left. The size correction (after Kumagai and Oba) uses a static permittivity of 7.0 to 10.0 by axis.", "Only its likeliest places were calculated, so a lower one may have been missed. Only the nearest neighbours are listed, so longer bonds may be left out. HSE06 often makes so wide a gap too narrow, by a few tenths of an eV or, in the widest, by over 2 eV, so levels may lie further from one edge or both than is given, and one just inside the true gap may be missed. The edges' error also passes into the formation energies of charged states, and of those with a shallow or localised carrier.", "The remaining notes are on the crystal's structure and ground state.", "The gap in r²SCAN is typically 20 to 30% too narrow, by our tests."], "values": {"host_band_gap_eV": 6.17, "stable_charges": [0, -2], "further_charges_may_be_stable": true, "transition_levels": [{"charges": "0/-2", "above_valence_band_eV": 2.91, "below_conduction_band_eV": 3.26}], "formation_energy_with_fermi_level_at_valence_band_top_eV": {"0": 1.34, "-2": 7.16}, "formation_energy_with_fermi_level_in_mid_gap_eV": 0.99, "growth_for_these_energies": {"favours_the_defect": "most", "chemical_potentials_from_elements_at_0_K_eV": {"O": -1.13}, "in_equilibrium_with": ["solid BaAs₂O₆ (structure by analogy)", "solid BaP₂O₆ from the Materials Project"]}, "opposite_growth": {"chemical_potentials_from_elements_at_0_K_eV": {"O": -2.13}, "in_equilibrium_with": ["elemental As", "solid Ba₂P₂O₇ from the Materials Project", "solid BaP₂O₆ from the Materials Project"], "adds_to_formation_energy_eV": 1.0}}, "structure": {"cell": {"a": 20.761, "b": 8.51, "c": 8.934, "beta": 107.73}, "sites": [["Ba", "4e", 0, 0.0321, 0.25], ["Ba", "8f", 0.2125, 0.0695, 0.7742], ["As", "8f", 0.0946, 0.4818, 0.6779], ["P", "8f", 0.1185, 0.2011, 0.0099], ["P", "8f", 0.1413, 0.3057, 0.4436], ["O", "8f", 0.0657, 0.2972, 0.3834], ["O", "8f", 0.0838, 0.07, 0.072], ["O", "8f", 0.0844, 0.3641, 0.0389], ["O", "8f", 0.1027, 0.1924, 0.8319], ["O", "8f", 0.163, 0.381, 0.6169], ["O", "8f", 0.1647, 0.4337, 0.339], ["O", "8f", 0.1823, 0.1588, 0.4561], ["O", "8f", 0.1945, 0.2054, 0.0928]], "relaxed_in": "r²SCAN", "starting_structure": "a guess, made by putting other elements into another crystal's structure, and relaxing or resizing it with learned potentials"}, "ground_state": {"method": "r²SCAN", "program": "our DFT code", "energy_above_hull_meV_per_atom": 0, "magnetic_order": "none"}, "notes_on_the_results": {"notes": ["Aligned by the mean electrostatic potential, HSE06's valence-band top lies 0.79 eV below r²SCAN's, and its conduction-band bottom 0.40 eV above r²SCAN's, whose gap is 4.98 eV with the supercell's settings. Unless it is said below, a deep level stays put while those edges move, so its depth changes by that edge's shift.", "The level (0/−2) takes more than one electron at once (negative U), and there the charge −1 lies 0.34 eV higher with its hole self-trapped (and its self-interaction taken out).", "At a charge of −2, it has 2 As at 1.80 Å, and 2 O atoms have moved 0.7 Å away from it. At a charge of 0, it has 1 As at 1.60 Å.", "From its element at 0 K, whatever else that would form, it costs 1.13 eV less.", "The following capture's numbers are only for information, and aren't settled, since one of its two states is never stable. At a charge of −1 the defect can capture an electron from the conduction-band bottom, which frees 3.60 eV. The atoms then move, by 9.8 amu^½ Å in mass-weighted distance, and give 2.24 eV to phonons, so the emission peaks at 1.36 eV. Of that relaxation, 0.53 eV is the correction for the cell's size, mostly for the ions' polarisation beyond it. The motion and its forces are only those within the cell. By the forces that set off that motion, the phonons' mean energy is 54 meV, and so the Huang–Rhys factor is 42. That makes the band 0.82 eV wide at half its height in the cold, and 0.93 eV at 300 K. The two states' parabolas cross 0.21 eV up, which is the classical barrier to capture without light. Any error in HSE06's gap passes into these energies. This capture is at the level (−1/−2), 2.57 eV above the valence-band top and 3.60 eV below the conduction-band bottom. That isn't among the levels above, since the state at a charge of −1 misses being stable by 0.34 eV where it comes nearest. In that state the hole traps itself. 36% of its orbital is on one O, with 32% on one As and 11% on another O nearby. The first O's 2 bonds to As, of 1.80 Å, change by between −0.15 and +0.97 Å. The angle between those two bonds opens from 144° to 161°. A bond forms between one As and one O, which close from 2.63 to 1.88 Å. A bond breaks between one As and one O, which part from 1.79 to 2.77 Å.", "No run was made at a positive charge, since the search stops where PBEsol shows no level of the defect's own for more holes, so such a state isn't ruled out.", "With the Fermi level at the valence-band top, the formation energy is 4.59 eV at a charge of −1. By these runs that charge is never stable.", "O₂ is taken as no richer than at 1000 K and 1 bar, and all else is at 0 K. With the Fermi level less than 2.59 eV below the conduction-band bottom its energy is below zero, so it would form until it had pushed the Fermi level back."], "on_the_method": {"known_error": "This sort of defect wasn't checked systematically, but donors' levels deeper than 0.1 eV were 0.4 eV from measured ones on average, and anion vacancies' 0.6 eV; formation energies were 0.5 eV off for Schottky and Frenkel pairs, nearly all in halides, and a like calculation of neutral oxygen vacancies was 0.8 eV off."}}, "run_times": {"this_property": ["Our DFT code, r²SCAN single point (50 atoms, 15 k-points): 16 s on 16 vCPUs (Intel Xeon).", "Our DFT code, HSE06 single point with band energies (50 atoms, 9 k-points, bands at 3 k-points): 8.6 min on 16 vCPUs (Intel Xeon).", "Our DFT code, r²SCAN single point with band energies (50 atoms, 36 k-points, bands at 4 k-points): 11 s on 16 vCPUs (AMD EPYC).", "Our DFT code, r²SCAN DFPT Γ-point phonons, permittivity and Born charges with their ground state (50 atoms, 15 k-points, further k-points of its own for the field's response): 4.7 min on 16 vCPUs (Intel Xeon).", "pydefect, finite-size charge corrections, 13 runs: 2 to 6 s each on 4 vCPUs (AMD EPYC), summing to 47 s.", "Its runs, timed or not, include those on the perfect crystal, and any on an element, but not those behind its hull of competing phases."]}}